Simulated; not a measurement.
{"formula": "ScHf2Pd3", "space_group": "P4/mmm", "property": "relaxed structure and formation energy", "method": {"name": "r²SCAN", "program": "dft", "known_error": "On alloys and other crystals with few anions or none in our tests, it missed measured formation enthalpies by 0.05 eV per atom and volumes by 1.5% on average. Its competing phases and elements may have used any of our builds. Put on one zero, their energies agreed within 0.13 meV per atom in nine of ten, but about one magnetic run in fifty ended in another state."}, "notes": ["A learned potential took the relaxation's first steps, and DFT finished it. No distortion of lower symmetry was looked for, except any that an order of spins or orbitals brings, so the crystal may be unstable against one.", "The values with spin–orbit coupling rest on a further run, with no atom moved. All the others leave it out.", "The hull is built from a list of measured and predicted phases of these elements, in the same method. Most of those were relaxed by a learned potential and then loosely by DFT, which in a few left the potential's cell as it was.", "In our tests the cohesive energies of 22 transition metals missed by 0.4 eV per atom on average, and a compound carries its elements' errors in proportion.", "The states at the Fermi level are averaged over about 0.1 eV.", "A label such as Pd1 counts that element's sites, in the structure's order.", "The formation energy is relative to hcp Sc (ferromagnetic in r²SCAN, unlike the real metal; the moments lower that metal by about 40 meV per Sc atom), hcp Hf and fcc Pd (ferromagnetic in r²SCAN, unlike the real metal; the moments lower that metal by about 10 meV per Pd atom).", "Our list of phases has no other structure of this formula, so none was compared."], "values": {"formation_energy_eV_per_atom": -0.699, "energy_above_hull_meV_per_atom": 59, "cohesive_energy_eV_per_atom": 5.54, "band_gap_eV": 0.0, "states_at_fermi_level_per_eV_per_atom": 0.84, "unenhanced_sommerfeld_coefficient_mJ_per_K2_per_mol_of_atoms": 1.99, "density_g_per_cm3": 10.97, "volume_Å3_per_atom": 18.19, "magnetic_order": "none", "formation_energy_with_spin_orbit_eV_per_atom": -0.701, "band_gap_with_spin_orbit_eV": 0.0, "states_at_fermi_level_with_spin_orbit_per_eV_per_atom": 0.84, "dimensions_of_bonding": 3, "is_polar": false, "nearest_neighbours_Å": {"Hf–Pd": 2.81, "Sc–Pd": 2.93}, "neighbours": {"Sc": "8 Pd at 2.93 Å, 4 Sc at 3.30 Å and 2 Hf at 3.33 Å", "Hf": "8 Pd (4 at 2.81 and 4 at 2.87 Å), 5 Hf (4 at 3.30 and 1 at 3.35 Å) and 1 Sc at 3.33 Å", "Pd1": "8 Hf at 2.87 Å and 6 Pd (2 at 3.23 and 4 at 3.30 Å)", "Pd2": "4 Hf at 2.81 Å, 4 Sc at 2.93 Å and 5 Pd (1 at 3.23 and 4 at 3.30 Å)"}, "lowest_mixture_of_other_formulas": [{"formula": "HfPd", "space_group": "Cmcm", "share_of_atoms": 0.667, "formation_energy_eV_per_atom": -0.684, "structure_is_from": "the Materials Project"}, {"formula": "ScPd", "space_group": "Pm-3m", "share_of_atoms": 0.333, "formation_energy_eV_per_atom": -0.908, "structure_is_from": "the Materials Project"}], "energy_above_that_mixture_meV_per_atom": 59}, "structure": {"cell": {"a": 3.302, "c": 10.009}, "sites": [["Sc", "1a", 0, 0, 0], ["Hf", "2g", 0, 0, 0.3325], ["Pd", "1d", 0.5, 0.5, 0.5], ["Pd", "2h", 0.5, 0.5, 0.177]], "relaxed_in": "r²SCAN", "before_relaxation": {"source": "a calculated one from the Alexandria database", "space_group": "P4/mmm", "cell": {"a": 3.362, "c": 9.759}, "sites": [["Sc", "1a", 0, 0, 0], ["Hf", "2g", 0, 0, 0.3324], ["Pd", "1d", 0.5, 0.5, 0.5], ["Pd", "2h", 0.5, 0.5, 0.1732]]}}, "notes_on_the_results": {"notes": ["No lower state came from starting with parallel or opposed spins."]}, "run_times": {"relaxation_and_ground_state": ["The learned potential PET-MAD, first guess at the structure, which DFT may not use (6 atoms): 11 s on 4 vCPUs (AMD EPYC).", "r²SCAN single point, 19 runs: from 7 s (6 atoms, 100 k-points, spin-polarised) to 29 s (12 atoms, 144 k-points, spin-polarised, light settings) on 4 vCPUs, summing to 4.0 min.", "r²SCAN relaxation (6 atoms, 384 k-points, 6 steps): 14 s on 4 vCPUs (AMD EPYC).", "r²SCAN single point with band energies (6 atoms, 392 k-points, bands at 205 k-points): 17 s on 4 vCPUs (AMD EPYC).", "r²SCAN single point with density of states (6 atoms, 144 k-points, 1,152-point k-mesh for the density of states): 10 s on 4 vCPUs (AMD EPYC).", "r²SCAN+SOC single point with density of states (6 atoms, 144 k-points, 1,152-point k-mesh for the density of states): 10 s on 16 vCPUs (AMD EPYC).", "Together these used 22 vCPU-minutes."]}}